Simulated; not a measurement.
{"material": "I4₁md NbP(001) on Pm-3m LaZn(100)", "family": "joints between two conductors", "design": {"substrate": "LaZn", "film": "NbP", "fit": 1}, "method": "One abrupt interface between two stoichiometric slabs in vacuum, at 0 K, with the film strained to the substrate. Indices are on the axes of each space group's standard setting. Each crystal was relaxed beforehand in r²SCAN+rVV10 in VASP. The learned potential PET-MAD ranked its faces and endings, and with D3 chose the arrangement, and but for magnetic metals and some other magnets set the film's thinning and inner displacements and each slab's far face, which DFT holds as they are. On earlier builds of our DFT code (PAW, 480 eV, dipole correction), r²SCAN+rVV10 first relaxed up to 6 Å on each side of the interface, and the same atoms of each slab alone, for up to three pairs of endings. The reported pair is the one that then had the highest work of separation less the cost of its two cuts, which is the potential's less what the bare slabs gain in DFT. The (001) of NbP is cut with its metal outermost. Wherever its bare slab's outer plane isn't yet wholly of P, the method starts that slab again with its outer bilayer slid and turned over, so that each Nb lies over an atom of P in the next bilayer, and each P over one of Nb. The film is then joined to the substrate again. PET-MAD, with D3, tries 48 placings of the two relaxed slabs as rigid bodies, and r²SCAN+rVV10 relaxes the best. That cell ends 0.27 J/m² below the first, so it's reported, and its positions from the learned potential are that placing's. In the reported joined cell, NbP's outer plane is wholly of P. The other bare slab is the search's own, and may not be its lowest.", "check_against_measurements": {"summary": "The works were compared with published values for 30 pairs. The 6 pairs of solid elements, whose values rest on estimated surface energies, were 0.27 J/m² off (root mean square), but the 24 of a metal on a carbide, nitride or boride, mostly measured as liquid drops and then raised by 28% (the median by which the solid metals' calculated surface energies exceed their liquids' measured surface tensions), were 1.3 J/m² too high on average, and their differences hardly beat predicting none (1.15 against 1.26 J/m²). The work functions of 41 faces, nearly all of elements, were 0.31 eV off, and 0.11 eV too low on average. Works between other compounds, and the distance, are unchecked. About a fifth of the library was added after this comparison: most of its magnets, ordered alloys and semimetals, every crystal of over 24 atoms, and those with Pr, Nd or a noble gas.", "properties": {"work of separation": {"bar": "missed, with an error in a change of 1.18 J/m², against a bar of 0.45 and 1.44 for predicting no change", "least_change_taken_as_resolved": "1.45 J/m²"}, "contact potential": {"bar": "missed, with an error in a change of 0.41 eV, against a bar of 0.30 and 0.82 for predicting no change", "least_change_taken_as_resolved": "0.45 eV"}}}, "warnings": ["Nothing tests how far the two crystals would react in time, or whether this interface could be grown. Other faces, endings or oxygen contents can give very different values."], "caution": "Some of these results are doubtful; see the notes after them.", "substrate": {"formula": "LaZn", "space_group": "Pm-3m", "lattice_lengths_A": [3.736, 3.736, 3.736], "face": "(100)", "cells_in_the_ending": 1, "outer_planes_before_relaxing": "Zn, La at 1.9 Å", "on_the_relaxed_bare_face": "each element's outermost atom lies at a depth of 0.0 Å for Zn and 1.0 Å for La", "bare_work_function_eV": 4.02}, "film": {"formula": "NbP", "space_group": "I4_1md", "lattice_lengths_A": [3.334, 3.334, 11.399], "face": "(001)", "cells_in_the_ending": 1, "outer_planes_before_relaxing": "Nb, P at 0.9 Å, Nb at 2.8 Å", "on_the_relaxed_bare_face": "each element's outermost atom lies at a depth of 0.0 Å for P and 0.8 Å for Nb", "note": "The lattice lengths are the unstrained crystal's, and the bare levels the strained film's.", "bare_work_function_eV": 4.59}, "fit": "5 cells of NbP(001) on 4 of LaZn(100), with [120] along [010], in 55.8 Å² and 82 atoms; the film is strained by +0.2% and +0.2% in the plane and −0.1% along its normal", "values": {"work_of_separation_J_per_m2": 2.33, "shortest_distance_across_A": 2.39, "contact_potential_eV": 0.57}, "standard_errors": {}, "definitions": {"work_of_separation_J_per_m2": "The energy to part the interface into two relaxed slabs, with the film still strained.", "shortest_distance_across_A": "The shortest distance between an atom of the substrate and one of the film.", "contact_potential_eV": "The film's work function less the substrate's, on the bare faces that join."}, "search": ["the learned potential PET-MAD, with D3's dispersion, relaxed 32 placings of 2 pairs of endings, and has a work of separation of 3.52 J/m² for the first joined cell, against its own bare slabs", "LaZn ends, before relaxing and in one cell of its face, in Zn, La at 1.9 Å", "NbP ends, before relaxing and in one cell of its face, in Nb, P at 0.9 Å, Nb at 2.8 Å"], "other_endings": ["ranked 0.79 J/m² behind, before the first pair was started again, was the pair with LaZn ending in La, Zn at 1.9 Å", "only the first pair of endings was started again, so the others' values aren't given"], "bonding": "shortest distance across 2.39 Å (P–Zn, the film's atom first); contacts within 1.17 times their covalent radii and 0.7 Å of both atoms' shortest: P–Zn 14.3 per nm² at 2.39–2.68 Å, Nb–Zn 7.2 per nm² at 2.83 Å, Nb–La 1.8 per nm² at 3.20 Å", "structure": {"cell_A": [[7.473, 0.0, 0.0], [0.0, 7.473, 0.0], [0.0, 0.0, 40.32]], "symbols": "La Zn La Zn La Zn La Zn La Zn La Zn La Zn La Zn La Zn La Zn La Zn La Zn La Zn La Zn La Zn La Zn P Nb P Nb P Nb P Nb P Nb P Nb P Nb P Nb P Nb P Nb P Nb P Nb P Nb P Nb P Nb P Nb P Nb P Nb P Nb P Nb P Nb P Nb P Nb P Nb P Nb", "substrate_atoms": 32, "positions_from_the_learned_potential_A": [[7.47, 7.46, 6.9], [1.87, 1.86, 8.52], [7.47, 7.47, 10.48], [1.87, 1.87, 12.27], [0.0, 0.0, 14.14], [2.21, 1.53, 16.29], [7.47, 0.0, 17.99], [1.36, 2.37, 19.63], [7.47, 3.73, 6.9], [1.87, 5.6, 8.52], [7.47, 3.74, 10.48], [1.87, 5.6, 12.27], [0.0, 3.74, 14.14], [2.21, 5.95, 16.29], [7.47, 3.74, 17.41], [1.36, 5.11, 19.63], [3.73, 7.46, 6.9], [5.61, 1.86, 8.52], [3.74, 7.47, 10.48], [5.6, 1.87, 12.27], [3.74, 0.0, 14.14], [5.26, 1.53, 16.29], [3.73, 0.0, 18.66], [6.1, 2.37, 19.63], [3.73, 3.73, 6.9], [5.61, 5.6, 8.52], [3.74, 3.74, 10.48], [5.6, 5.6, 12.27], [3.74, 3.74, 14.14], [5.26, 5.95, 16.29], [3.73, 3.74, 17.99], [6.1, 5.11, 19.63], [2.99, 1.48, 33.42], [2.24, 6.71, 32.55], [4.48, 2.23, 30.61], [3.73, 7.46, 29.65], [3.73, 3.73, 27.76], [2.98, 1.49, 26.82], [2.23, 2.98, 24.92], [1.49, 0.74, 24.06], [7.47, 3.73, 21.35], [3.73, 7.46, 22.19], [4.48, 5.96, 33.42], [3.74, 3.72, 32.55], [5.98, 6.71, 30.61], [5.23, 4.47, 29.65], [5.23, 0.74, 27.76], [4.48, 5.97, 26.82], [3.73, 7.46, 24.92], [2.98, 5.22, 24.06], [5.97, 6.72, 21.35], [6.72, 1.49, 22.19], [7.47, 7.46, 33.42], [6.72, 5.22, 32.55], [1.49, 0.73, 30.61], [0.74, 5.97, 29.65], [0.74, 2.23, 27.76], [7.47, 7.46, 26.82], [6.72, 1.49, 24.92], [5.97, 6.72, 24.06], [2.98, 5.22, 21.35], [5.22, 4.48, 22.19], [1.49, 4.47, 33.42], [0.75, 2.23, 32.55], [2.99, 5.22, 30.61], [2.24, 2.98, 29.65], [2.24, 6.72, 27.76], [1.49, 4.47, 26.82], [0.74, 5.97, 24.92], [7.47, 3.73, 24.06], [4.48, 2.23, 21.35], [2.23, 2.98, 22.19], [5.98, 2.97, 33.42], [5.23, 0.73, 32.55], [7.47, 3.72, 30.61], [6.72, 1.48, 29.65], [6.72, 5.22, 27.76], [5.97, 2.98, 26.82], [5.22, 4.47, 24.92], [4.48, 2.23, 24.06], [1.49, 0.74, 21.35], [0.74, 5.97, 22.19]], "relaxed_positions_A": [[7.47, 7.46, 6.9], [1.87, 1.86, 8.52], [7.47, 7.47, 10.48], [1.87, 1.87, 12.27], [0.0, 0.0, 14.14], [2.26, 1.47, 16.42], [7.47, -0.01, 18.28], [1.26, 2.41, 19.49], [7.47, 3.73, 6.9], [1.87, 5.6, 8.52], [7.47, 3.74, 10.48], [1.87, 5.6, 12.27], [0.0, 3.74, 14.14], [2.27, 5.98, 16.4], [7.47, 3.73, 17.06], [1.31, 5.0, 19.49], [3.73, 7.46, 6.9], [5.61, 1.86, 8.52], [3.74, 7.47, 10.48], [5.6, 1.87, 12.27], [3.74, 0.0, 14.14], [5.2, 1.48, 16.41], [3.73, -0.0, 19.02], [6.15, 2.46, 19.49], [3.73, 3.73, 6.9], [5.61, 5.6, 8.52], [3.74, 3.74, 10.48], [5.6, 5.6, 12.27], [3.74, 3.74, 14.14], [5.21, 5.99, 16.42], [3.73, 3.73, 18.29], [6.2, 5.05, 19.49], [2.99, 1.48, 33.35], [2.24, 6.71, 32.47], [4.48, 2.23, 30.53], [3.74, 7.46, 29.57], [3.73, 3.73, 27.68], [2.98, 1.49, 26.74], [2.25, 2.99, 24.84], [1.48, 0.76, 23.97], [7.47, 3.73, 21.44], [3.73, 7.47, 22.22], [4.48, 5.97, 33.35], [3.74, 3.73, 32.47], [5.98, 6.72, 30.53], [5.23, 4.47, 29.57], [5.23, 0.74, 27.68], [4.48, 5.97, 26.74], [3.73, 7.47, 24.86], [2.97, 5.22, 23.96], [5.89, 6.75, 21.14], [6.75, 1.45, 22.07], [7.47, 7.46, 33.35], [6.73, 5.22, 32.47], [1.49, 0.74, 30.53], [0.75, 5.97, 29.57], [0.74, 2.24, 27.68], [7.47, 7.47, 26.74], [6.72, 1.48, 24.84], [5.98, 6.7, 23.97], [3.02, 5.31, 21.14], [5.19, 4.44, 22.06], [1.49, 4.47, 33.35], [0.75, 2.23, 32.47], [2.99, 5.22, 30.53], [2.24, 2.98, 29.57], [2.24, 6.72, 27.68], [1.49, 4.48, 26.74], [0.75, 5.98, 24.84], [7.47, 3.73, 24.02], [4.45, 2.15, 21.14], [2.27, 3.02, 22.06], [5.98, 2.98, 33.35], [5.23, 0.74, 32.47], [7.47, 3.73, 30.53], [6.72, 1.49, 29.57], [6.72, 5.22, 27.68], [5.97, 2.98, 26.74], [5.22, 4.47, 24.84], [4.49, 2.24, 23.96], [1.57, 0.71, 21.14], [0.71, 6.01, 22.07]], "largest_force_eV_per_A": 0.031}, "notes_on_the_results": {"warnings": ["The joined cell has rearranged, moving an atom of Nb in NbP by 2.0 Å, and another search could end elsewhere.", "In the joined cell, through much of the slab of LaZn, some distances between neighbours have changed by about 0.6 Å beyond any strain, so it may no longer have the structure that is named.", "Alone, the slab of NbP has rearranged, moving an atom of Nb by 2.0 Å, much as in the joined cell. Its bare levels are that slab's, and the work is measured against it.", "The new slab is one more start, and not a search of the face's reconstructions, and the second joined cell is one more placing. A lower joined cell would have a higher work, and could have another line-up and dipole. The comparison with measurements had each search's own bare slabs and joined cell, so it doesn't test a work that is found this way.", "The pairs of endings were ranked before this one was started again, and another could come first if it were too. The standard errors don't allow for that, or for a tie between endings."]}, "run_times": ["structure search with the learned potential PET-MAD and D3 (82 atoms): 123 s on 16 vCPUs (AMD EPYC).", "r²SCAN+rVV10 relaxation of a slab in our DFT code, 3 runs (32 to 82 atoms): 93 to 277 s each on 16 vCPUs (AMD EPYC).", "r²SCAN+rVV10 single point of a slab in our DFT code, 3 runs (32 to 82 atoms): 82 to 388 s each on 16 vCPUs (AMD EPYC).", "r²SCAN+rVV10 relaxation of a slab in our DFT code, 2 runs (50 to 82 atoms): 27 to 621 s each on 16 vCPUs (AMD EPYC).", "r²SCAN+rVV10 single point of a slab in our DFT code, 2 runs (50 to 82 atoms): 25 to 190 s each on 16 vCPUs (AMD EPYC).", "r²SCAN+rVV10 single point of a slab in our DFT code, 5 runs (32 to 82 atoms): 32 to 304 s each on 8 vCPUs (AMD EPYC, Intel Xeon).", "r²SCAN+rVV10 relaxation of a slab in our DFT code, 2 runs (50 to 82 atoms): 114 to 403 s each on 8 vCPUs (Intel Xeon).", "search of a film's placings with the learned potential PET-MAD and D3 (82 atoms): 43 s on 16 vCPUs (Intel Xeon)."]}